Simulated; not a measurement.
{"formula": "Ca3GeN3", "space_group": "R-3", "property": "elastic stiffness", "method": {"name": "r²SCAN, from the stresses under strains of about 1% with the atoms relaxed, at 0 K", "program": "dft", "known_error": "In our tests of r²SCAN on semiconductors and insulators without moments, the bulk modulus was typically 6% from the measured one (167 crystals), and the shear modulus 4%, mostly too high (57)."}, "notes": ["The constants are the independent ones, in Voigt's notation, with x along a and y in the plane of a and b.", "The first three moduli are a polycrystal's, as Hill's means of Reuss's and Voigt's bounds, and they give the sound speeds and the Debye temperature. The hydrostatic bulk modulus is a single crystal's, in the limit of zero pressure. The minimum conductivity is Cahill's estimate of what vibrations alone would carry in the same solid fully disordered, at high temperature, and isn't the crystal's.", "An elastically stable crystal can still have unstable vibrations."], "structure": {"cell": {"a": 9.176, "c": 9.29}, "sites": [["Ca", "18f", 0.047, 0.2783, 0.1754], ["Ge", "6c", 0, 0, 0.3695], ["N", "18f", 0.0425, 0.2143, 0.6951]], "relaxed_in": "r²SCAN", "starting_structure": "a calculated one from the Open Quantum Materials Database"}, "values": {"bulk_modulus_GPa": 82.1, "shear_modulus_GPa": 56.3, "young_modulus_GPa": 137, "poisson_ratio": 0.22, "elastically_stable": true, "elastic_constants_GPa": {"C11": 165, "C12": 43.3, "C13": 46.9, "C33": 137, "C44": 56.7, "C14": -4.6, "C15": -5.3}, "density_g_per_cm3": 3.45, "hydrostatic_bulk_modulus_GPa": 81.9, "bulk_modulus_bounds_GPa": [81.9, 82.3], "shear_modulus_bounds_GPa": [55.8, 56.8], "universal_anisotropy_index": 0.1, "bulk_over_shear_modulus": 1.46, "young_moduli_along_x_y_z_GPa": [143, 143, 116], "linear_compressibilities_along_x_y_z_per_TPa": [3.74, 3.74, 4.73], "longitudinal_sound_speed_km_per_s": 6.74, "transverse_sound_speed_km_per_s": 4.04, "mean_sound_speed_km_per_s": 4.47, "debye_temperature_K": 526, "minimum_lattice_thermal_conductivity_W_per_m_K": 1.3}, "ground_state": {"method": "r²SCAN", "program": "dft", "energy_above_hull_meV_per_atom": 0, "magnetic_order": "none"}, "notes_on_the_results": {"notes": ["The remaining notes are on the crystal's structure and ground state.", "At its size, the gap in r²SCAN is typically 20 to 40% too narrow, by our tests, and can be under half the real one."]}, "run_times": {"this_property": ["r²SCAN relaxation in a fixed cell for the elastic constants, 5 runs (14 atoms, 250 k-points): from 15 s (4 steps) to 1.8 min (5 steps) on 16 vCPUs, summing to 4.8 min."]}}